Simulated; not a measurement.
{"formula": "C6H10N2O4", "space_group": "Ibam", "property": "effective masses", "method": {"name": "r²SCAN+rVV10 without spin–orbit coupling or phonons, as the bare bands' conductivity masses, averaged over each edge's carriers at 300 K", "program": "The DFT code and BoltzTraP2 26.3.1"}, "notes": ["A carrier's mass is the harmonic mean over directions.", "The distance to the next band is the least at one k-point, among the states within 0.1 eV of the edge.", "A density-of-states mass gives the effective density of states at 300 K, and can lie under the conductivity mass where a band isn't parabolic.", "Values are capped at 50 mₑ. A heavier mass is only rough, and the interpolation's noise can make it far too light.", "Coordinates of k are in the reciprocal axes of the conventional cell."], "caution": "The crystal's structure or ground state is in some doubt; see the notes after the results.", "values": {"electron_mass_mₑ": 5.5, "electron_masses_by_direction_mₑ": {"along a": 2.8, "along c": 5.8, "along b": "over 50"}, "electron_density_of_states_mass_mₑ": 9.7, "effective_density_of_conduction_states_at_300_K_per_cm3": 7.5e+20, "conduction_bottom_at": "zone-boundary point k = (0.5, 0.5, 0)", "distance_to_the_next_conduction_band_eV": 0.16, "hole_mass_mₑ": 4.9, "hole_masses_by_direction_mₑ": {"along b": 4.0, "along c": 5.4, "along a": 5.6}, "hole_density_of_states_mass_mₑ": 4.2, "effective_density_of_valence_states_at_300_K_per_cm3": 2.2e+20, "valence_top_at": "zone-boundary point k = (0, 1, 0)", "distance_to_the_next_valence_band_eV": 0.17}, "structure": {"cell": {"a": 8.25, "b": 12.228, "c": 6.731}, "sites": [["C", "8j", 0.0799, 0.1047, 0], ["C", "8j", 0.0892, 0.8985, 0], ["C", "8j", 0.1745, 0.9974, 0], ["H", "8j", 0.1572, 0.8226, 0], ["H", "16k", 0.0707, 0.2958, 0.1608], ["H", "16k", 0.0731, 0.3947, 0.3371], ["O", "8j", 0.1631, 0.1918, 0], ["O", "8j", 0.173, 0.5034, 0], ["N", "8g", 0, 0.3454, 0.25]], "relaxed_in": "r²SCAN+rVV10", "starting_structure": "a measured one from the Crystallography Open Database"}, "ground_state": {"method": "r²SCAN+rVV10", "program": "dft", "energy_above_hull_meV_per_atom": 146, "magnetic_order": "none"}, "notes_on_the_results": {"notes": ["Electrons, whose edge lies at the zone-boundary point k = (0.5, 0.5, 0): 2.84 mₑ along a, 5.77 along c and 59 along b, with a harmonic mean of 5.54. Their density-of-states mass, with all bands and valleys, is 9.67 mₑ. At the edge's own wavevector, the next band lies 0.62 eV higher. Among the states within 0.1 eV of the edge, that vertical distance falls to about 0.16 eV.", "The remaining notes are on the crystal's structure and ground state.", "Its volume ends 6% smaller than in the measured structure from which it began. The calculation leaves out thermal and zero-point expansion.", "In our tests on crystals of molecules, so narrow a gap in r²SCAN+rVV10 was typically 25 to 40% narrower than HSE06's, which may itself be too narrow."], "on_the_method": {"known_error": "We have no test on crystals of molecules or on bands as narrow as its electrons' and holes', whose masses depend strongly on the functional, and whose real carriers often hop as small polarons."}}, "run_times": {"this_property": ["r²SCAN+rVV10 single point with band energies, 6 runs (44 atoms, 32 k-points): from 9 s (bands at 33 k-points) to 21 s (bands at 320 k-points) on 16 vCPUs (AMD EPYC), summing to 82 s.", "r²SCAN+rVV10 single point with band energies (44 atoms, 32 k-points, bands at 1 k-point): 10 s on 4 vCPUs (Intel Xeon).", "BoltzTraP2, band interpolation and Boltzmann transport (44 atoms, 4 bands, 342 irreducible k-points): 9 s on 4 vCPUs (AMD EPYC).", "Together these used 23 vCPU-minutes."]}}